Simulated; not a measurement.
{"formula": "TiTaMn2", "space_group": "Fm-3m", "property": "orbital make-up of the electronic states", "method": {"name": "r²SCAN, with Löwdin's projections of the states", "program": "our DFT code", "known_error": "In our tests on 61 crystals, our DFT code and VASP agreed within 0.05 eV on a centre and 1 point on a share nine times in ten, but another choice of orbitals often changes a share by 10 to 60% of itself, and typically moves a centre by 0.1 eV, or by 0.3 for an early metal's d and 0.7 for a metal's p."}, "notes": ["Our DFT code projects the states on free atoms' orbitals, made orthogonal by Löwdin's method, and our own script averages over energy, so counts and shares are approximate.", "A shell's centre is the mean energy of the middle 80% of its filled states, over all its element's atoms, and its marks are the means around their 10% and 90% points. Its count includes its share of the bonds, so a formally empty shell has one too.", "Energies are from the Fermi level, and states are counted down to −12 eV, or −17 for Ti 3d and Ta 5d. A shell may have gaps between its marks, so its centre is a mean and needn't be a level. Weight in a distant band can pull a mark far out, and the centre too.", "Densities of states are of both spins, and are converged to about 5%, except beside narrow peaks and in dips. Those at the Fermi level are averaged over about 0.1 eV, so beside a steep edge they take in its tail.", "The rest of the states lies in shells that aren't named, such as most elements' outer s, or in no orbital, as between the atoms. Most metals' empty p shells aren't projected on, so their neighbours' counts and shares take in part of that weight.", "These states are calculated without spin–orbit coupling, which would split Ta 5d.", "The remaining notes are on the crystal's structure and ground state.", "r²SCAN can give a metal moments that are too large, or that the real one lacks, and can choose the wrong order."], "values": {"filled_shells": {"Ti 3d": {"electrons_per_atom": 2.9, "centre_eV": -1.81, "lower_mark_eV": -3.7, "upper_mark_eV": -0.5}, "Ta 5d": {"electrons_per_atom": 4.1, "centre_eV": -2.37, "lower_mark_eV": -3.8, "upper_mark_eV": -0.9}, "Mn 3d": {"electrons_per_atom": 6.0, "centre_eV": -1.53, "lower_mark_eV": -3.2, "upper_mark_eV": -0.5}}, "states_at_the_fermi_level_per_eV_per_atom": 0.51, "mean_states_per_eV_per_atom_in_ranges_from_the_fermi_level": {"−1.5 to 0 eV": 1.6, "−0.3 to 0 eV": 0.82, "0 to 0.3 eV": 0.41, "0 to 1.5 eV": 0.49}, "shares_at_the_fermi_level_percent": {"Mn 3d": 58, "Ti 3d": 13, "Ta 5d": 10, "the rest": 19}, "states_at_the_fermi_level_per_eV_per_atom_of_its_element": {"Ti 3d": 0.26, "Ta 5d": 0.2, "Mn 3d": 0.59}}, "structure": {"cell": {"a": 6.019}, "sites": [["Ti", "4a", 0, 0, 0], ["Ta", "4b", 0.5, 0.5, 0.5], ["Mn", "8c", 0.25, 0.25, 0.25]], "relaxed_in": "r²SCAN", "starting_structure": "a calculated one from the Open Quantum Materials Database"}, "ground_state": {"method": "r²SCAN", "program": "our DFT code", "energy_above_hull_meV_per_atom": 4, "magnetic_order": "ferrimagnetic"}, "notes_on_the_results": {"notes": ["Within 1.5 eV of the Fermi level the density of states, per eV and atom and averaged over about 0.1 eV, is highest (2.22) at −1.00 eV. It stays above half of that from −2.23 to −0.33 eV, which reaches beyond those 1.5 eV. Within 1.5 eV of the Fermi level it is lowest (0.21) at +0.90 eV."]}, "run_times": {"this_property": ["Our DFT code, r²SCAN single point with density of states (4 atoms, 10×10×10 k-mesh, 19×19×19 k-mesh for the density of states, spin-polarised): 29 s on 4 vCPUs (AMD EPYC)."]}}